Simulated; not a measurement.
{"formula": "CsFeI3", "space_group": "C2/c", "property": "phonon spectrum", "method": {"name": "harmonic phonons by finite displacements in r²SCAN+U+rVV10", "program": "The DFT code for the forces and phonopy 4.13 for the interpolation, with our own scripts for the force constants and sums", "known_error": "In our tests of r²SCAN on magnetic insulators, mostly with a U, the highest optical frequency at Γ, without any longitudinal shift, was typically 1% from the measured one and at worst 35% (17 crystals), and the entropy, which lacks the spins' part, up to 22% too low (4)."}, "notes": ["The force constants are from frozen waves at 6 distinct wavevectors, on a superlattice that is at least 13 Å across.", "The LO–TO splitting is from Born charges and ε∞ found by perturbation theory with PBEsol+U, on the crystal as relaxed in PBEsol+U, with a U of 3.5 eV on Fe, so the longitudinal modes and the highest frequency are less sure than the rest.", "The optical frequencies at Γ are without the shift of the longitudinal modes.", "The sums over the modes are given whether or not the crystal survives to each temperature, and leave out anharmonicity, thermal expansion and the spins' part.", "An instability between the calculated wavevectors could be missed, as could a weak one to a uniform strain.", "The Debye temperature is that of a Debye spectrum with the same mean frequency, and can lie far from the usual one, which rests on the sound waves.", "The dispersion's lines are in the reciprocal axes of the conventional cell, and run from Γ up to the wave that doubles the primitive cell. A point with * is interpolated, which is least sure for the lowest branches, and can make a real mode imaginary. At ζ = 0 the longitudinal modes have their shift for that direction.", "Wavevectors q are in the reciprocal axes of the conventional cell. After ≡ comes the shortest equivalent one.", "The values leave out spin–orbit coupling.", "The remaining notes are on the crystal's structure and ground state.", "In our tests on five chlorides and bromides, the gap in r²SCAN with a U was up to 1.5 eV too narrow.", "With spin–orbit coupling a gap in r²SCAN+U+rVV10 is usually too narrow, so it needn't be nearer the real one than the gap without.", "r²SCAN+U+rVV10 can choose the wrong magnetic order, or give one to a crystal that really has none.", "With a U, an order of the d orbitals can distort a crystal far more than it really does."], "caution": "Some of these results are doubtful; see the notes after them.", "structure": {"cell": {"a": 8.067, "b": 14.073, "c": 6.804, "beta": 90.55}, "sites": [["Cs", "4e", 0, 0.3313, 0.25], ["Fe", "4a", 0, 0, 0], ["I", "4e", 0, 0.8356, 0.25], ["I", "8f", 0.246, 0.0809, 0.2618]], "relaxed_in": "r²SCAN+U+rVV10 (U = 2.5 eV on Fe)", "starting_structure": "a calculated one from the Materials Cloud three-dimensional crystals database, as copied in the data set Massive Atomic Diversity"}, "values": {"has_imaginary_modes": false, "highest_frequency_cm-1": 182, "optical_frequencies_at_gamma_cm-1": [26, 34, 37, 38, 40, 47, 49, 52, 55, 57, 64, 65, 73, 74, 79, 79, 84, 84, 88, 105, 111, 113, 116, 121, 157, 165, 181], "highest_longitudinal_frequency_at_gamma_cm-1": 182, "frequencies_at_zone_boundary_cm-1": {"q = (1/2, 1/2, 0)": [12, 25, 30, 33, 35, 44, 44, 46, 46, 52, 54, 60, 63, 65, 70, 73, 74, 75, 78, 80, 84, 93, 105, 111, 113, 116, 116, 157, 170, 179], "q = (1, 0, 0) ≡ (0, 1, 0)": [12, 26, 28, 32, 35, 44, 44, 45, 46, 53, 56, 56, 64, 66, 70, 73, 73, 76, 78, 80, 84, 92, 105, 111, 114, 116, 117, 161, 164, 181], "q = (0, 0, 1/2)": [25, 25, 26, 26, 38, 38, 44, 44, 46, 46, 46, 46, 62, 62, 63, 63, 66, 66, 84, 84, 86, 86, 114, 114, 130, 130, 142, 142, 172, 172], "q = (1, 0, 1/2) ≡ (0, 1, 1/2)": [32, 32, 37, 37, 39, 39, 45, 45, 48, 48, 56, 56, 60, 60, 64, 64, 71, 71, 82, 82, 85, 85, 110, 110, 132, 132, 139, 139, 162, 162], "q = (1/2, 1/2, 1/2)": [33, 34, 35, 36, 40, 40, 44, 46, 47, 49, 54, 56, 60, 61, 63, 63, 71, 73, 82, 83, 84, 86, 109, 110, 128, 132, 139, 146, 159, 162]}, "dispersion_cm-1": {"(ζ, 0, 0)": {"ζ = 0": [0, 0, 0, 26, 34, 37, 39, 40, 47, 52, 55, 57, 59, 64, 65, 73, 74, 79, 80, 83, 84, 88, 105, 111, 114, 116, 121, 157, 179, 181], "ζ = 1/2*": [12, 27, 33, 34, 34, 39, 44, 46, 50, 52, 53, 59, 62, 65, 69, 73, 75, 75, 78, 82, 84, 90, 105, 111, 113, 116, 116, 159, 170, 177], "ζ = 1": [12, 26, 28, 32, 35, 44, 44, 45, 46, 53, 56, 56, 64, 66, 70, 73, 73, 76, 78, 80, 84, 92, 105, 111, 114, 116, 117, 161, 164, 181]}, "(0, ζ, 0)": {"ζ = 0": [0, 0, 0, 26, 34, 37, 38, 40, 49, 52, 55, 57, 59, 64, 65, 73, 74, 79, 80, 83, 84, 88, 105, 111, 113, 116, 121, 165, 169, 182], "ζ = 1/2*": [8, 16, 29, 29, 34, 35, 40, 41, 49, 54, 56, 58, 59, 65, 67, 73, 75, 77, 80, 82, 84, 90, 105, 111, 114, 116, 119, 164, 166, 181], "ζ = 1": [12, 26, 28, 32, 35, 44, 44, 45, 46, 53, 56, 56, 64, 66, 70, 73, 73, 76, 78, 80, 84, 92, 105, 111, 114, 116, 117, 161, 164, 181]}, "(0, 0, ζ)": {"ζ = 0": [0, 0, 0, 26, 34, 37, 40, 43, 47, 50, 52, 55, 57, 64, 65, 73, 74, 79, 79, 83, 84, 88, 105, 112, 116, 121, 147, 157, 170, 181], "ζ = 1/4*": [12, 12, 30, 32, 33, 35, 39, 43, 45, 48, 52, 53, 54, 55, 59, 75, 77, 79, 82, 82, 83, 84, 108, 118, 120, 122, 147, 151, 169, 178], "ζ = 1/2": [25, 25, 26, 26, 38, 38, 44, 44, 46, 46, 46, 46, 62, 62, 63, 63, 66, 66, 84, 84, 86, 86, 114, 114, 130, 130, 142, 142, 172, 172]}}, "density_of_states": {"bin_width_cm-1": 10, "percent_of_modes": [0, 2, 4, 13, 13, 11, 8, 10, 11, 0, 3, 7, 4, 2, 2, 2, 4, 3, 0]}, "mean_frequency_cm-1": 77, "mean_frequency_by_element_cm-1": {"Cs": 42, "Fe": 126, "I": 72}, "debye_temperature_of_the_mean_frequency_K": 147, "widest_gap_cm-1": 12, "branch_groups": [{"branches": 22, "range_cm-1": [0, 93], "kinetic_energy_percent": {"I": 67, "Cs": 27}}, {"branches": 8, "range_cm-1": [105, 182], "kinetic_energy_percent": {"Fe": 59, "I": 41}}], "zero_point_energy_meV_per_atom": 14.3, "vibrational_free_energy_meV_per_atom": {"50 K": 11, "100 K": 0, "200 K": -37, "298 K": -87, "600 K": -285, "1000 K": -607}, "vibrational_entropy_J_per_K_mol_atoms": {"50 K": 13.8, "100 K": 27.6, "200 K": 43.7, "298 K": 53.5, "600 K": 70.8, "1000 K": 83.5}, "isochoric_heat_capacity_J_per_K_mol_atoms": {"50 K": 16.9, "100 K": 22.1, "200 K": 24.2, "298 K": 24.6, "600 K": 24.9, "1000 K": 24.9}, "isochoric_specific_heat_at_298_K_J_per_g_K": 0.216, "mean_on_site_force_constant_N_per_m": {"Cs": 15, "Fe": 58, "I": 46}, "rms_displacement_along_one_axis_at_298_K_Å": {"Cs": 0.2, "Fe": 0.153, "I": 0.161}, "rms_displacement_along_one_axis_at_0_K_Å": {"Cs": 0.057, "Fe": 0.055, "I": 0.048}, "rms_displacement_by_axis_at_298_K_Å": {"Cs": {"a": 0.187, "b": 0.19, "c": 0.222}, "Fe": {"a": 0.147, "b": 0.151, "c": 0.161}, "I": {"a": 0.153, "b": 0.157, "c": 0.173}}}, "ground_state": {"method": "r²SCAN+U+rVV10", "program": "dft", "energy_above_hull_meV_per_atom": 0, "magnetic_order": "antiferromagnetic"}, "notes_on_the_results": {"notes": ["The zone's boundary is listed only where a wave doubles the cell. The softest mode there has 84% of its kinetic energy on I and 12% on Fe, and moves the atoms mostly along c.", "The forces are those of its calculated antiferromagnetic order at 0 K.", "Its d or f orbitals are ordered, and how its modes split depends on which of their states the search found.", "The remaining notes are on the crystal's structure and ground state.", "The crystal's relaxation began in space group P6_3/mmc with 10 atoms in the primitive cell, and didn't keep that symmetry.", "The ground state's band edges weren't searched for again with spin–orbit coupling, so its gap with that may be too wide."]}, "run_times": {"this_property": ["r²SCAN+U+rVV10 single point, 80 runs (spin-polarised): from 44 s (20 atoms, 24 k-points) to 4.4 min (40 atoms, 12 k-points) on 16 vCPUs, summing to 3.3 h.", "PBEsol+U single point, 4 runs (20 atoms, spin-polarised): from 16 s (8 k-points, light settings) to 69 s (18 k-points) on 4 vCPUs (AMD EPYC), summing to 2.5 min.", "PBEsol+U search for the lowest filling of the orbitals, 2 runs (20 atoms, 4 k-points, spin-polarised, light settings): 28 s to 5.5 min each on 4 vCPUs (AMD EPYC).", "PBEsol+U relaxation, 2 runs (20 atoms, spin-polarised): 36 s (60 k-points, 2 steps) and 43 s (18 k-points, 7 steps) on 16 vCPUs (AMD EPYC).", "PBEsol+U single point with band energies, 2 runs (20 atoms, 60 k-points, spin-polarised): 44 s (bands at 47 k-points) and 45 s (bands at 41 k-points) on 16 vCPUs (AMD EPYC).", "PBEsol+U DFPT permittivity and Born charges with their ground state (20 atoms, 24 k-points, further k-points of its own for the field's response, spin-polarised): 4.4 min on 16 vCPUs (AMD EPYC).", "phonopy, phonon spectrum and thermal properties from given force constants (10 atoms): 2 s on 4 vCPUs (AMD EPYC).", "phonopy, phonon density of states from given force constants (10 atoms): 2 s on 4 vCPUs (AMD EPYC).", "phonopy, phonon dispersion from given force constants (10 atoms): 1 s on 4 vCPUs (AMD EPYC).", "Together these used 56 vCPU-hours."]}}